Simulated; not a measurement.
{"step": "MoOCl* → MoO* + Cl*", "face": "Mo(110)", "about": "Part of a network of reactions for the thermal atomic layer deposition of Mo on itself. The slab was cut from the crystal at rev-vdW-DF2's lattice (a = 3.149 Å), and is 6.7 Å thick, with its lowest 50% of atoms held. In rev-vdW-DF2's tests of this slab with Cl, CO and an adatom, a finer k-mesh than the energies' moved an energy of adsorption by up to 0.03 eV (1.5%), a wider cell (where the site was the same) by 0.02 eV (0.8%), and more held layers by 0.02 eV (0.9%), where the percentages are of those energies' mean size. ", "method": "Plane-wave PAW DFT in our DFT code. rev-vdW-DF2 made the structures and vibrations, from starts that learned potentials proposed, and r²SCAN+rVV10, optB88-vdW and RPBE are single points on those structures. optB88-vdW is close kin to rev-vdW-DF2, so their agreement shows little, and RPBE has no dispersion, so it binds large fragments too weakly. A star marks what is adsorbed. Each fragment is alone in its cell on a clean face, where a film that grows is crowded and rough. Energies are electronic, with no zero-point energy unless they say so. The slab is Mo64, with its lowest 32 atoms held, in a cell of 1.12 nm² by 22.5 Å, with a dipole correction. Its k-mesh is 2×2 shifted for structures and 3×3 for energies, which are extrapolated from a Gaussian smearing of 0.2 eV. Each energy had a search for lower electronic states. rev-vdW-DF2's also tested for a magnet, and the other methods have spin only where it found one. Wavenumbers are with the slab held still, so by the reduced mass the stretch of a bond to one of its atoms is too low, by up to about half where that atom is much the lighter. Reactants and products are each at their lowest found, and apart, from runs that aren't among those timed here. Atoms count as bonded within 1.22 times the sum of their covalent radii plus 0.1 Å, and hollows of different stacking aren't told apart.", "search": "The learned potential PET-MAD began 18 scans and 40 guesses with the bonds half made, and refined the lowest, which it also tried at 24 other places. Another learned potential climbed from 32 copies of the lowest tops. DFT tried 4 of the lowest paths, and a lower one may exist. Moves between sites and conformers are taken to be faster than the step. One calculator jumped between all these structures, which is the likely cause of any warning on its trajectory's energy.", "known_errors": ["Against 15 barriers of small molecules on Ru, Rh, Ir and NiAl, derived from measurements (three are those of functionals that match molecular beams, one of them RPBE), the mean absolute error was 0.41 eV (46% of the mean size) in rev-vdW-DF2, 0.50 (55%) in r²SCAN+rVV10, 0.35 (39%) in optB88-vdW and 0.16 (18%) in RPBE. On average rev-vdW-DF2 put the 7 from the gas 0.56 eV (77%) too low, the 5 splittings on the surface 0.29 eV (31%) too low and the 3 recombinations 0.28 eV (22%) too high. In rev-vdW-DF2, 29 differences between them of over 0.2 eV (0.87 on average) were 58% off, and 86% had the right sign. So rev-vdW-DF2 missed our pass mark (0.2 eV and 25%, with differences under 50% off and 85% right in sign). RPBE met it. Trends between faces are barely tested. No measured case had a halogen, a precursor or a large ligand, or was on Mo or a silicide.", "In all 26 whole reactions that were checked against tabulated enthalpies (of metal halides, carbonyls and RuO₄), all four methods put the way from the gaseous precursor to the film too far uphill, by a mean 1.6 to 1.9 eV a molecule (47% to 57% of the mean size). Their spread doesn't show this error, and how it's shared among the steps is unknown.", "A random 162 steps were searched again on PET-MAD alone, about three times as hard and from another seed. In rev-vdW-DF2 its top was over 0.1 eV lower (about 14% of a typical barrier) in 24, and that much higher in 11. Only 10 of the lower ones were converged saddles that lead to the products, and those were at most 0.5 eV lower.", "As a test of the program alone, VASP made r²SCAN+rVV10 single points on the same structures for 1099 steps of smaller fragments without spin. Its barriers differed from our DFT code's by a mean 0.004 eV (0.6% of their mean size), and by at most 0.03."], "outcome": "The top is a saddle that was converged on DFT's forces, with a negative curvature along its mode. DFT relaxations from its two sides gave the structures before and after it. Those could stop at 0.05 eV/Å, so either may be a shelf and no true minimum.", "top_above_the_reactants_eV": {"rev-vdW-DF2": 0.39, "r²SCAN+rVV10": 0.39, "optB88-vdW": 0.39, "RPBE": 0.45, "range": "0.06 eV, 15% of their mean size (0.00 eV without RPBE)"}, "reaction_energy_eV": {"rev-vdW-DF2": 0.16, "r²SCAN+rVV10": 0.13, "optB88-vdW": 0.18, "RPBE": 0.25, "range": "0.12 eV, 67% of their mean size (0.05 eV without RPBE)", "signs": "agree"}, "rates": {"about": "By transition-state theory, at kT/h over the highest in free energy of the top and the two sides, with no tunnelling, diffusion or count of equivalent paths. Where two fragments meet, a constant is per site, and is to be multiplied by both coverages. The adsorbate's atoms vibrate harmonically on a rigid slab, with imaginary modes and those under 50 cm⁻¹ raised to that, which understates the entropy of what is loosely bound.", "°C": [200, 300, 400], "forward": {"rev-vdW-DF2_zero_point_change_to_the_top_eV": -0.01, "rev-vdW-DF2_prefactor_over_the_top_at_300_°C_per_s": "3.0e+12", "log10_rate_constant_per_s": {"rev-vdW-DF2": [8.5, 9.2, 9.7], "r²SCAN+rVV10": [8.5, 9.2, 9.7], "optB88-vdW": [8.5, 9.2, 9.7], "RPBE": [7.9, 8.7, 9.3], "range": [0.6, 0.5, 0.4], "range_without_RPBE": [0.0, 0.0, 0.0]}}, "backward": {"rev-vdW-DF2_zero_point_change_to_the_top_eV": -0.01, "rev-vdW-DF2_prefactor_over_the_top_at_300_°C_per_s": "3.4e+12", "log10_rate_constant_per_s": {"rev-vdW-DF2": [10.2, 10.6, 10.9], "r²SCAN+rVV10": [9.8, 10.3, 10.6], "optB88-vdW": [10.4, 10.8, 11.0], "RPBE": [10.5, 10.9, 11.1], "range": [0.7, 0.6, 0.5], "range_without_RPBE": [0.6, 0.5, 0.4]}}}, "in_rev-vdW-DF2": {"apart": {"MoOCl*": "Mo to 4 Mo; Cl to 1 Mo; O to 3 Mo", "MoO*": "Mo to 4 Mo; O to 3 Mo", "Cl*": "Cl to 3 Mo"}, "along_the_path": {"before": {"eV_against_the_top_on_the_structures_mesh": -0.25, "parting_Mo1–Cl2_Å": 2.71, "bonded": "Mo to 4 Mo; Cl to 3 Mo; O to 2 Mo"}, "top": {"eV_against_the_top_on_the_structures_mesh": 0.0, "parting_Mo1–Cl2_Å": 4.13, "bonded": "Mo to 4 Mo; Cl to 2 Mo; O to 3 Mo"}, "after": {"eV_against_the_top_on_the_structures_mesh": -0.21, "parting_Mo1–Cl2_Å": 4.89, "bonded": "Mo to 4 Mo; Cl to 3 Mo; O to 3 Mo"}}, "at_the_top": {"bonds_to_the_slab_Å": {"Mo1–Mo(s)": [2.41, 2.43, 2.81, 2.89], "Cl2–Mo(s)": [2.48, 2.5], "O3–Mo(s)": [2.12, 2.12, 2.18]}, "own_bonds_Å": {"Mo1–O3": 2.12}, "bader_charge_e": -1.47, "bader_charges_e": {"Mo1": 0.25, "Cl2": -0.61, "O3": -1.11}, "work_function_eV": {"clean": 4.84, "with_it": 4.46}, "d_band_centre_of_the_bonded_atoms_when_clean_eV": -0.21, "largest_move_of_a_slab_atom_Å": 0.15, "wavenumbers_cm-1": "69i 86 127 154 210 246 315 350 439", "structure_Å": "Mo1 0.00 0.00 1.83; Cl2 4.12 0.03 2.12; O3 -2.05 -0.31 1.40; Mo(s) -0.85 -1.34 -0.02; Mo(s) -1.88 1.37 0.12; Mo(s) 1.81 -1.26 0.08; Mo(s) 0.90 1.33 0.03; Mo(s) 4.69 -1.27 0.08; Mo(s) 3.57 1.37 0.08; Mo(s) -3.58 -1.18 0.10"}}, "run_times": ["a search for a fragment's poses with the learned potential PET-MAD (67 atoms): 151 s on 16 vCPUs (AMD EPYC).", "a search for a step's saddles with the learned potential PET-MAD (67 atoms): 284 s on 16 vCPUs (AMD EPYC).", "rev-vdW-DF2 search for a saddle and its ends in our DFT code, with the learned potential PET-MAD choosing the steps, 2 runs (67 atoms): 344 to 817 s each on 16 vCPUs (AMD EPYC).", "rev-vdW-DF2 relaxation of a slab in our DFT code (64 atoms): 29 s on 16 vCPUs (AMD EPYC).", "rev-vdW-DF2 single point on a slab in our DFT code, with a search for lower electronic states, 3 runs (64 to 67 atoms): 19 to 242 s each on 16 vCPUs (AMD EPYC).", "r²SCAN+rVV10 single point on a slab in our DFT code, with a search for lower electronic states, 2 runs (64 to 67 atoms): 119 to 123 s each on 16 vCPUs (AMD EPYC).", "optB88-vdW single point on a slab in our DFT code, with a search for lower electronic states, 2 runs (64 to 67 atoms): 37 to 43 s each on 16 vCPUs (AMD EPYC).", "RPBE single point on a slab in our DFT code, with a search for lower electronic states, 2 runs (64 to 67 atoms): 30 to 32 s each on 16 vCPUs (AMD EPYC).", "searches for saddles and their ends with a learned potential, and not DFT (67 atoms): 13 s on one shared H100.", "rev-vdW-DF2 force constants of an adsorbate by finite differences in our DFT code (67 atoms): 182 s on 16 vCPUs (AMD EPYC)."]}